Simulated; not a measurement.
{"formula": "Zn2SnS4", "space_group": "I-42m", "property": "spin–orbit splittings at the band edges", "method": {"name": "r²SCAN with spin–orbit coupling", "program": "dft", "known_error": "In our tests on 11 semiconductors with no atom heavier than tellurium, r²SCAN's split-off energies were typically 5% under the measured ones (in Carrier and Wei, arXiv:cond-mat/0403409), while its gaps are usually too narrow, and its spin splittings have had only one test against measurement (Sakano et al., arXiv:1205.3005)."}, "notes": ["The bands, and so the gap, were made self-consistent with spin–orbit coupling, with no atom moved.", "The remaining notes are on the crystal's structure and ground state.", "The gap in r²SCAN is typically 20 to 30% too narrow, by our tests."], "structure": {"cell": {"a": 5.428, "c": 10.711}, "sites": [["Zn", "4d", 0, 0.5, 0.25], ["Sn", "2a", 0, 0, 0], ["S", "8i", 0.2385, 0.2385, 0.3752]], "relaxed_in": "r²SCAN", "starting_structure": "a calculated one, made by putting other elements into a structure from the Materials Project or the Crystallography Open Database and relaxing it with the learned potential PET-OMat"}, "values": {"r²SCAN_gap_without_the_coupling_eV": 2.18, "r²SCAN_gap_with_the_coupling_eV": 2.17, "valence_top_at": "Γ", "conduction_bottom_at": "Γ", "valence_split_off_energy_eV": 0.064, "valence_spin_splitting_meV": 0, "valence_spin_splitting_coefficient_α_eV_Å": 0.07, "conduction_spin_splitting_meV": 0, "conduction_spin_splitting_coefficient_α_eV_Å": "under 0.05"}, "ground_state": {"method": "r²SCAN", "program": "dft", "energy_above_hull_meV_per_atom": 42, "magnetic_order": "none"}, "notes_on_the_results": {"notes": ["Without the coupling, the valence edge at Γ has three levels within 53 meV. With it, the second pair of levels there lies 41 meV lower than the first, and the third 95 meV lower. That fits one threefold level which the crystal field has split, with a split-off energy of 64 meV, though the levels' orbitals weren't examined.", "Without the coupling, the conduction edge isn't a threefold level that lies clear of the other bands, so it gets no split-off energy.", "Spins at the valence edge: the band's two branches lie within 1 meV of each other. Near Γ they part by 2αk, with a linear coefficient α of 0.07 eV Å across [0 0 1] and next to nothing along it. The spins turn the opposite way to k as k goes round the point, in Dresselhaus's pattern. Their component along any one axis makes up at most 50% of their squared length, with each direction of k weighted by its splitting squared. Rashba's pattern makes up 0% of the spins' squared length, with the same weights.", "Spins at the conduction edge: the band's two branches lie within 1 meV of each other. Near Γ they have no splitting that is linear in k, or one with a coefficient under 0.05 eV Å. The fit gives about 0.012, which is too small to be resolved here."]}, "run_times": {"this_property": ["r²SCAN+SOC single point with band energies (7 atoms, 75 k-points, with a search for the band edges over many further k-points): 16 s on 16 vCPUs (AMD EPYC)."]}}